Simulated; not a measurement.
{"series": "Guests making the same hops into vacancies of amorphous TaC, in which only the guest changes", "guest": "In", "host": "amorphous TaC", "what": "One In atom on a site of Ta, hopping into a vacancy of that site's element beside it. A real glass needn't diffuse by vacancies, which can close up, above all when it's warm.", "method": "Plane-wave PAW DFT in our DFT code, in neutral cells at the host's own lattice, with a Gaussian smearing of 0.1 eV and no vibrational terms. r²SCAN relaxed the atoms to about 0.025 eV/Å, and ran climbing-image elastic bands to 0.06, at the one k-point (¼, ¼, ¼) and without the program's default test that a top has only one unstable direction. Its energies are single points with a search for lower electronic states, on a shifted 2×2×2 mesh, with a smooth cutoff centred on 510 eV, and are extrapolated to no smearing. PBEsol and RPBE have the same structures, scaled to the host's volume in that functional, with no relaxation or search of their own, so a very low barrier can come out negative. They start from r²SCAN's state, or for a foreign guest from V to Ni afresh, with a moment on it.", "search": "The learned potential PET-MAD-S 1.6 tried 24 random vacancies, each with up to three of its nearest like atoms. 20 stayed open at both ends of a hop with a barrier, and each took its easiest such hop. r²SCAN ran 12 of them for the host's own atom, and these are among those that it confirmed. So they aren't a fair sample of all its sites, and probably favour that atom over a guest. A guest starts from that atom's band. The potential also relaxed three bowed paths for it, and r²SCAN ran the lowest that went another way, if that was about as low. Other neighbours' hops, and the vacancy's way back round the guest, weren't tried.", "definitions": "The substitution energy is that of exchanging a host atom for the guest, with both elements as reservoirs. It and the binding count from any lower state to which the host relaxed once its atom was put back (host_settled_by_eV). A vacancy's formation energy is against its own element too. The binding is positive where the guest makes the vacancy cheaper to form. The barrier is the path's top over its start. The activation over the host's own atom is the guest's barrier, less that atom's on the same hop and less the binding. An element's reference is its crystal, relaxed in each functional: body-centred tetragonal In; body-centred cubic Ta. A rate is (kT/h) exp(−barrier/kT), with that prefactor assumed, for a guest that is already at the start. It ignores the hop back, and so is no rate of diffusion. Neighbours lie within 0.45 Å of the sum of the two covalent radii. Charges and volumes are Bader's, and are null where the program warned of unstable basins at or beside the guest, and for Be, whose charges proved erratic. Moments are Hirshfeld's, and in a host that is otherwise no magnet a small one on the cell alone may be an artefact. atoms_near lists those within 3.6 Å of the guest, by their x, y and z from it in Å. band is at the one k-point, and gives each image's distance of the guest from its start in Å, and its energy in eV. Of the other bands, an unfinished one was usually stopped as too high, so its top is no saddle, and one to no well ends under 0.05 eV below its top. band's_warnings are the program's own codes. estimated_change_at_a_relaxed_volume_eV comes from the pressures and the bulk modulus, and isn't included in any value.", "lab_check": "This sort of host hasn't been checked. In metallic glasses, changes between guests in the main method's mean activation over the host's own atom missed those in measured activation energies of diffusion by 105% of their size.", "known_errors": "Sites differ, and one guest's barriers in one host scatter by a median 60% of their mean. A missed path leaves a barrier too high. Twice as many bowed paths from another seed moved 48 barriers by a mean of 0.000 eV (0.0% of their mean size). Going from the one k-point to the mesh moved 1309 barriers of voids and vacancies by a mean of 0.05 eV (5% of their mean size), and a 3×3×3 mesh then moved 16 voids' barriers by a mean of 0.02 eV (1% of their mean size). VASP's r²SCAN, on the same structures, differed from 23 barriers by a mean of 0.005 eV (0.5% of their mean size). The test of a top's order left 13 voids' barriers unchanged, 12 of them in metallic glasses. Three more, in trial cells of nitrides, gave no comparison, as the repeat found a lower start. No larger cell was tried.", "the_host": {"cells": "3 periodic cells with no surface, chosen from four or five for a low energy and no strong Bragg peak, though so small a cell can be partly ordered or demixed. Learned potentials quenched them from the melt (NEP89, under 1 GPa, at about 800 K/ps; PET-MAD-S 1.6 at about 400 K/ps). The learned PET-MAD-S 1.6 annealed each briefly and kept whichever of 440 or more local disturbances, swaps of unlike atoms among them, lowered it, and r²SCAN relaxed it to about zero stress. Such a glass can still settle further, and a deposited film can be more porous, less pure or crystalline.", "atoms_in_a_cell": {"C": 56, "Ta": 56}, "in_r²SCAN_without_spin": {"density_g_cm3": 13.17, "one_cell's_rough_bulk_modulus_GPa": 240, "states_at_the_Fermi_level_per_eV_and_atom": 0.29, "mean_Bader_charges_e": {"C": -1.66, "Ta": 1.66}}}, "over_the_hops": {"on_Ta_sites": {"substitution_energy_eV": {"count": 4, "mean": {"r²SCAN": 3.46, "PBEsol": 3.57, "RPBE": 3.51}, "r²SCAN's_range": [3.12, 3.77], "r²SCAN's_standard_error": 0.15, "methods'_agreement_beyond_0.05_eV": {"on_each_member's_sign": {"agree": 4, "disagree": 0}, "on_each_pair's_order": {"agree": 5, "disagree": 0, "too_close_to_tell": 1}}}, "activation_over_the_host's_own_atom_eV": {"count": 1, "mean": {"r²SCAN": -0.51, "PBEsol": -0.54, "RPBE": -0.61}, "methods'_agreement_beyond_0.05_eV": {"on_each_member's_sign": {"agree": 1, "disagree": 0}}}}}, "hops": [{"hop": 1, "cell": 1, "between_sites_of": "Ta", "no_barrier": "From both sites the guest relaxed to within 1 Å of one place, so it makes no hop between them.", "substitution_energy_eV": {"r²SCAN": 3.12, "PBEsol": 3.23, "RPBE": 3.18}, "barrier_of_the_host's_own_atom_eV": {"r²SCAN": 0.95, "PBEsol": 1.05, "RPBE": 0.99}, "in_r²SCAN": {"with_no_vacancy": {"distance_from_the_site_Å": 0.3, "neighbours": {"C": {"count": 4, "shortest_Å": 2.33, "mean_Å": 2.43}, "Ta": {"count": 9, "shortest_Å": 2.92, "mean_Å": 3.11}}, "charge_e": 0.72, "volume_Å³": 16.0, "moment_μB": 0.0}, "at_the_start": {"neighbours": {"C": {"count": 2, "shortest_Å": 2.14, "mean_Å": 2.28}, "Ta": {"count": 8, "shortest_Å": 2.9, "mean_Å": 3.32}}, "charge_e": 0.78, "volume_Å³": 18.2, "moment_μB": 0.0, "atoms_near": "C -1.14 0.18 1.81; C 0.94 2.10 -0.75; C -1.72 -1.38 -1.51; C 1.66 -0.93 2.05; Ta 0.04 -2.09 -2.00; Ta 1.47 1.03 -2.57; Ta 1.19 -2.81 1.11; C 3.02 0.12 -1.23; Ta 0.34 3.20 0.97; C -2.46 1.66 -1.60; Ta -0.12 -1.04 3.23; Ta 3.28 -0.86 0.69; Ta -1.67 0.18 -3.07; Ta 3.03 1.87 0.24; C 0.31 -0.61 -3.51; C -0.14 -3.55 -0.43; Ta -0.86 3.04 -1.70"}}}, {"hop": 2, "cell": 2, "between_sites_of": "Ta", "doubts": ["Some of these results are doubtful; see the notes after them."], "substitution_energy_eV": {"r²SCAN": 3.65, "PBEsol": 3.8, "RPBE": 3.77}, "activation_over_the_host's_own_atom_eV": {"r²SCAN": -0.51, "PBEsol": -0.54, "RPBE": -0.61}, "barrier_of_the_host's_own_atom_eV": {"r²SCAN": 1.48, "PBEsol": 1.48, "RPBE": 1.42}, "vacancy's_formation_energy_with_no_guest_eV": {"r²SCAN": 2.58, "PBEsol": 2.63, "RPBE": 2.32}, "in_r²SCAN": {"with_no_vacancy": {"distance_from_the_site_Å": 0.2, "neighbours": {"C": {"count": 5, "shortest_Å": 2.28, "mean_Å": 2.39}, "Ta": {"count": 10, "shortest_Å": 2.86, "mean_Å": 3.15}}, "charge_e": 1.04, "volume_Å³": 13.9, "moment_μB": 0.0}, "at_the_start": {"neighbours": {"C": {"count": 5, "shortest_Å": 2.21, "mean_Å": 2.39}, "Ta": {"count": 9, "shortest_Å": 2.93, "mean_Å": 3.17}}, "charge_e": 1.17, "volume_Å³": 14.1, "moment_μB": 0.0, "atoms_near": "C -1.04 1.95 0.11; C 0.36 -0.77 2.19; C -0.84 -2.23 -0.44; C 1.09 0.63 -2.14; C 2.01 1.15 0.96; Ta -1.05 -2.17 1.66; Ta 0.50 2.49 1.59; Ta 2.52 -0.86 1.44; Ta -0.31 -1.78 -2.48; C -1.95 -0.28 -2.44; C 0.60 1.91 -2.49; Ta -2.62 1.43 -1.26; Ta 2.32 2.07 -0.97; C -2.73 -0.99 1.47; Ta 1.28 -2.99 -0.18; Ta -2.90 -1.36 -0.66; Ta 2.78 -0.67 -2.06"}, "at_the_top": {"neighbours": {"C": {"count": 4, "shortest_Å": 2.14, "mean_Å": 2.3}, "Ta": {"count": 7, "shortest_Å": 2.85, "mean_Å": 3.07}}, "charge_e": 0.83, "volume_Å³": 16.3, "moment_μB": 0.0, "atoms_near": "C 1.71 -1.22 -0.40; C 0.16 1.26 1.94; C -1.25 -1.43 -1.33; C 1.02 2.16 0.35; Ta -2.58 0.11 -1.20; Ta -1.93 1.73 1.38; Ta -0.71 2.62 -1.22; Ta 0.45 -2.70 -1.23; C 0.42 1.52 -2.72; Ta 2.08 1.86 -1.47; Ta -0.23 -0.36 3.20; Ta 2.47 -1.70 1.49; C -3.32 0.30 0.90"}, "moving_most_across_the_top": "C, 2.4 Å from the guest", "at_the_end": {"neighbours": {"C": {"count": 3, "shortest_Å": 2.15, "mean_Å": 2.28}, "Ta": {"count": 6, "shortest_Å": 2.85, "mean_Å": 3.06}}, "charge_e": 0.85, "volume_Å³": 17.2, "moment_μB": 0.0}, "jump_Å": 3.28, "neighbours_left_behind": 11, "other_atoms_that_moved_over_1_Å": ["C 1.7", "C 1.4"], "band": [[0.0, 0.0], [0.8, 0.29], [1.8, 0.08], [2.4, 0.1], [2.8, 0.18], [3.1, 0.88], [3.2, -0.36], [3.2, -0.41], [3.3, -0.62]], "moved_with_spin": false, "rise_in_the_cell's_pressure_from_start_to_top_GPa": 1.37, "estimated_change_at_a_relaxed_volume_eV": {"barrier": 0.02}}, "notes_on_the_results": {"doubts": ["At the end, the guest lies over 1 Å from its place in the hop of the host's own atom."]}}, {"hop": 3, "cell": 2, "between_sites_of": "Ta", "no_binding": "The guest's places with and without the vacancy are 1.2 Å apart, so the difference between two sites might count as binding.", "doubts": ["At the start, the guest lies over 1 Å from its place in the hop of the host's own atom.", "Some of these results are doubtful; see the notes after them."], "substitution_energy_eV": {"r²SCAN": 3.77, "PBEsol": 3.79, "RPBE": 3.79}, "barrier_of_the_host's_own_atom_eV": {"r²SCAN": 1.49, "PBEsol": 1.47, "RPBE": 1.4}, "vacancy's_formation_energy_with_no_guest_eV": {"PBEsol": 3.8, "RPBE": 3.34}, "in_r²SCAN": {"with_no_vacancy": {"distance_from_the_site_Å": 0.2, "neighbours": {"C": {"count": 5, "shortest_Å": 2.3, "mean_Å": 2.4}, "Ta": {"count": 9, "shortest_Å": 2.83, "mean_Å": 3.18}}, "charge_e": 1.03, "volume_Å³": 14.5, "moment_μB": 0.0}, "at_the_start": {"neighbours": {"C": {"count": 4, "shortest_Å": 2.1, "mean_Å": 2.36}, "Ta": {"count": 4, "shortest_Å": 2.8, "mean_Å": 3.3}}, "charge_e": 1.26, "volume_Å³": 16.1, "moment_μB": 0.0, "atoms_near": "C 0.50 -2.00 0.41; C -1.53 0.94 -1.60; C 1.71 1.15 -1.30; C 0.42 0.89 2.29; Ta -0.05 2.40 -1.44; C -2.41 1.23 1.28; C 0.88 -0.19 3.03; C -2.28 -1.60 1.52; C -1.80 -2.40 -1.48; Ta -1.75 0.04 2.94; Ta -0.78 2.76 1.90; Ta -2.97 -0.68 -1.82; Ta -0.10 -3.51 -0.74"}, "at_the_top": {"neighbours": {"C": {"count": 4, "shortest_Å": 2.1, "mean_Å": 2.37}, "Ta": {"count": 4, "shortest_Å": 2.8, "mean_Å": 3.27}}, "charge_e": 1.23, "volume_Å³": 16.3, "moment_μB": 0.0, "atoms_near": "C 0.49 -2.00 0.39; C -1.53 0.93 -1.63; C 1.71 1.13 -1.31; C 0.57 0.95 2.27; Ta -0.04 2.38 -1.46; C -2.35 1.19 1.27; C 1.04 -0.12 3.02; Ta -1.56 0.04 2.91; C -1.79 -2.39 -1.50; C -2.40 -1.75 1.64; Ta -0.75 2.77 1.88; Ta -2.97 -0.69 -1.84"}, "moving_most_across_the_top": "C, 4.4 Å from the guest", "at_the_end": {"neighbours": {"C": {"count": 4, "shortest_Å": 2.12, "mean_Å": 2.23}, "Ta": {"count": 7, "shortest_Å": 3.08, "mean_Å": 3.35}}, "charge_e": 1.24, "volume_Å³": 16.3, "moment_μB": 0.0}, "jump_Å": 1.43, "neighbours_left_behind": 3, "other_atoms_that_moved_over_1_Å": [], "band": [[0.0, 0.0], [0.0, 0.02], [0.0, 0.06], [0.0, -0.03], [0.0, -0.18], [0.1, -0.27], [0.3, -0.25], [0.7, -0.21], [0.9, -0.25], [1.2, -0.41], [1.4, -0.46]], "moved_with_spin": false, "rise_in_the_cell's_pressure_from_start_to_top_GPa": 0.07, "estimated_change_at_a_relaxed_volume_eV": {"barrier": 0.0}}, "notes_on_the_results": {"doubts": ["The motion across the top is chiefly that of other atoms, so the barrier of the hopping atom's own step may differ."]}}, {"hop": 4, "cell": 3, "between_sites_of": "Ta", "no_barrier": "From both sites the guest relaxed to within 1 Å of one place, so it makes no hop between them.", "substitution_energy_eV": {"r²SCAN": 3.28, "PBEsol": 3.48, "RPBE": 3.31}, "barrier_of_the_host's_own_atom_eV": {"r²SCAN": 1.77, "PBEsol": 1.96, "RPBE": 1.72}, "vacancy's_formation_energy_with_no_guest_eV": {"r²SCAN": 3.44, "PBEsol": 4.07, "RPBE": 3.24}, "in_r²SCAN": {"with_no_vacancy": {"distance_from_the_site_Å": 0.4, "neighbours": {"C": {"count": 3, "shortest_Å": 2.36, "mean_Å": 2.44}, "Ta": {"count": 10, "shortest_Å": 2.89, "mean_Å": 3.25}}, "charge_e": 0.58, "volume_Å³": 17.7, "moment_μB": 0.0}, "at_the_start": {"neighbours": {"C": {"count": 2, "shortest_Å": 2.28, "mean_Å": 2.33}, "Ta": {"count": 7, "shortest_Å": 2.9, "mean_Å": 3.16}}, "charge_e": 0.55, "volume_Å³": 19.9, "moment_μB": 0.0, "atoms_near": "C -2.10 0.36 0.82; C 0.56 -0.88 -2.15; Ta 1.30 -1.78 1.88; C 2.07 1.96 1.10; Ta -1.53 -0.55 2.60; Ta -2.54 1.55 -0.82; C 0.27 -3.08 0.33; Ta 1.64 -2.40 -1.12; C 1.27 2.11 -1.98; Ta -0.81 0.40 -3.05; Ta 1.34 1.18 2.86; Ta 2.28 0.35 -2.52; C -1.25 3.33 0.35; C -2.80 0.05 -2.26"}}}], "run_times": ["r²SCAN relaxations and elastic bands in our DFT code, for a hop into a vacancy, 4 runs (111 atoms): 25 to 54 s each on one H200.", "searches for lower electronic states, and single points in r²SCAN, PBEsol and RPBE, in our DFT code, 6 runs (111 to 112 atoms): 33 to 118 s each on one H200.", "a search for paths on the learned potential PET-MAD-S 1.6, 4 runs (111 atoms): 77 to 410 s each on 4 vCPUs (AMD EPYC, Intel Xeon).", "r²SCAN relaxations and elastic bands in our DFT code, for a hop into a vacancy, 4 runs (111 atoms): 19 to 42 s each on one H100.", "searches for lower electronic states, and single points in r²SCAN, PBEsol and RPBE, in our DFT code, 9 runs (111 to 112 atoms): 33 to 93 s each on one H100.", "r²SCAN relaxations in our DFT code, of a guest on the host's site, 4 runs (112 atoms): 177 to 731 s each on 8 vCPUs (AMD EPYC, Intel Xeon).", "r²SCAN relaxation of an element's crystal in our DFT code, 2 runs (1 atoms): 11 to 19 s each on 8 vCPUs (AMD EPYC).", "PBEsol relaxation of an element's crystal in our DFT code, 2 runs (1 atoms): 8 to 16 s each on 8 vCPUs (AMD EPYC).", "RPBE relaxation of an element's crystal in our DFT code, 2 runs (1 atoms): 9 to 20 s each on 8 vCPUs (AMD EPYC)."]}